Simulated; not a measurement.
{"formula": "Sr8IrAu2", "space_group": "C2/m", "property": "electric field gradients and quadrupole couplings", "method": {"name": "r²SCAN+rVV10", "program": "dft", "known_error": "These runs use's own PAW data, which differ from the ground state's."}, "notes": ["The gradients are for atoms at rest. Vzz is the tensor's principal value of largest size. A coupling is the size of eQVzz/h, for the isotope's tabulated quadrupole moment Q (Stone, IAEA, INDC(NDS)-0833, 2021). A site's number counts its element's sites in the structure's order.", "Spin–orbit coupling is left out, which can move the gradients at and beside Ir and Au. In our tests it moved some heavy elements' by next to nothing, and Bi's in Bi₂Se₃ by over half."], "caution": "Some of these results are doubtful; see the notes after them.", "structure": {"cell": {"a": 14.3, "b": 8.743, "c": 7.436, "beta": 91.19}, "sites": [["Sr", "4i", 0.1207, 0, 0.3189], ["Sr", "4i", 0.3716, 0, 0.659], ["Sr", "8j", 0.1181, 0.2401, 0.8398], ["Ir", "2a", 0, 0, 0], ["Au", "4i", 0.2566, 0, 0.9989]], "relaxed_in": "r²SCAN+rVV10", "starting_structure": "a calculated one from the Alexandria database"}, "values": {"sites": {"Sr1": {"Vzz_1e21_V_per_m2": -2.84, "asymmetry": 0.97, "isotope": "87Sr", "quadrupole_coupling_size_MHz": 20.9, "highest_NQR_line_MHz": 3.2}, "Sr2": {"Vzz_1e21_V_per_m2": -3.54, "asymmetry": 0.13, "isotope": "87Sr", "quadrupole_coupling_size_MHz": 26.1, "highest_NQR_line_MHz": 4.35}, "Sr3": {"Vzz_1e21_V_per_m2": -4.77, "asymmetry": 0.54, "isotope": "87Sr", "quadrupole_coupling_size_MHz": 35.2, "highest_NQR_line_MHz": 5.72}, "Ir": {"Vzz_1e21_V_per_m2": 3.98, "asymmetry": 0.84, "isotope": "191Ir", "quadrupole_coupling_size_MHz": 78.5, "highest_NQR_line_MHz": 43.6}, "Au": {"Vzz_1e21_V_per_m2": -4.29, "asymmetry": 0.26, "Vzz_axis": "at 86° to its shortest bond (to Sr)", "isotope": "197Au", "quadrupole_coupling_size_MHz": 56.7, "highest_NQR_line_MHz": 28.7}}}, "ground_state": {"method": "r²SCAN+rVV10", "program": "dft", "energy_above_hull_meV_per_atom": 68, "magnetic_order": "none", "kind_of_order_is_decided_in_this_method": false}, "notes_on_the_results": {"notes": ["By Löwdin's projections in the DFT code, Au's d orbitals hold 9.69 electrons, and dxy + dx²−y² − (dxz + dyz)/2 − dz² is 0.00, with z along the axis of Vzz. These counts move charge from anions to cations, so they compare only between sites with like neighbours, and to about 0.03 electron. A positive imbalance makes Vzz more positive, but uneven p orbitals, which aren't counted, often outweigh it.", "The gradient at Au is less sure than the known error says. Those of linear gold(I) were 11 to 38% too small, and those of square-planar gold(III) up to 1.9 mm/s off, most of all where the measured one is near zero.", "The gradient at Ir is less sure than the known error says.", "At Sr1, Sr2, Sr3 and Ir, a coarser mesh of k-points may change the gradient by up to a quarter, or by 0.04 × 10²¹ V/m² where it is small.", "Where the asymmetry is near 1, Vzz's sign and axis say little."]}, "run_times": {"this_property": ["r²SCAN+rVV10 single point with electric field gradients (11 atoms, 448 k-points): 2.8 min on 4 vCPUs (Intel Xeon).", "r²SCAN+rVV10 single point with electric field gradients on a coarser k-mesh as a check (11 atoms, 192 k-points): 41 s on 4 vCPUs (Intel Xeon).", "r²SCAN+rVV10 single point (11 atoms, 192 k-points): 38 s on 16 vCPUs (AMD EPYC).", "Together these used 24 vCPU-minutes."]}}